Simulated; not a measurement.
{"material": "TiS on AlAs(001)", "family": "metallic compounds on III–V and II–VI semiconductors", "design": {"semiconductor": "AlAs", "face": "(001)", "contact": "TiS"}, "name": "TiS on AlAs(001)", "semiconductor": "AlAs", "semiconductor_face": "(001)", "contact": "TiS", "contact_structure": "relaxed from COD 9008918", "contact_space_group": "P6_3/mmc", "spin": "none, so any magnetic order is left out", "terminating_element": null, "segregated_element": null, "method": "Periodic cells of alternating semiconductor and contact, each with two interfaces and its own orientation of the contact, which takes the strain. The learned potential PET-MAD chose each cell's endings and arrangement. Our DFT code then relaxed all but the semiconductor's middle in r²SCAN (PAW, 480 eV). A barrier joins r²SCAN's Fermi level to the bulk's HSE06 band edges through the electrostatic potential in that middle, with spin–orbit coupling in the valence edge. It and the interface energy are means of the cell's two interfaces. The interface energy is against the bulk semiconductor and the strained contact, whose strain energy is the learned potential's, at the chemical potentials given, which are in the middle of any range that is left free, and against the pure element for any added atoms. That with no reservoir has each cell at the potentials that favour it least, of those that the two crystals allow. A relaxation has settled once its forces are under 0.12 eV/Å and the next step promises under 0.03 eV, or once they are under 0.35 eV/Å and two steps have gained under 0.03 eV.", "check_against_measurements": {"summary": "This method failed its comparison with measurements on such contacts. Against 47 published barriers of cleanly laid contacts on III–V crystals, nearly all pure metals and two on an antimony-covered face, it was 0.30 eV off (root mean square), and 0.19 eV too low on average. The difference between two contacts on one crystal was 0.22 eV off, which is worse than the 0.17 eV of predicting none, though the difference between two semiconductors under one metal did beat that. These compounds, the ordered alloys and interface energies are unchecked. So these values are this method's, and aren't known to be a real contact's.", "properties": {}}, "notes": ["arsenic's chemical potential is against its layers as r²SCAN relaxed them, which lie much further apart than in grey arsenic", "every interface is clean and at 0 K; the search lets the outer 3 to 4 Å of each crystal mix, which for a reactive metal can take up most or all of the contact, as that may be only 11 Å thick", "the search is short and can miss the lowest arrangement, and the barriers have no image lowering or band bending", "the k-mesh is shifted to leave out the zone's centre, so states at a band's very edge aren't sampled; a negative barrier means that the Fermi level lies in the band, and its size is rough", "VASP supplied the band edges' small steps from the k-mesh to the true extrema, and the spin–orbit shift"], "electron_barrier_eV": 1.01, "hole_barrier_eV": 0.99, "hse06_band_gap_eV": 1.99, "interface_energy_J_per_m2": 0.79, "interface_energy_with_no_reservoir_J_per_m2": 2.48, "values_are": "means over the cells", "cells_without_a_result": 0, "barrier_standard_error_eV": 0.22, "barrier_standard_error_is": "from these cells' scatter", "chemical_potentials_against_the_elements_eV": {"Al": -0.63, "As": -0.63, "Ti": -1.59, "S": -1.59}, "cells": [{"contact_face": "(0001)", "contact_strains_percent": [4.2, 0.3], "area_angstrom2": 48.3, "formula": "Al24As21S30Ti25", "electron_barrier_eV": 1.23, "hole_barrier_eV": 0.76, "interface_energy_J_per_m2": 0.69, "k_mesh": [6, 4, 1], "largest_force_eV_per_angstrom": 0.08, "relaxation_settled": true, "thickest_mixed_layer_angstrom": 0.0, "contact_atoms": 55, "contact_atoms_over_3.6_angstrom_from_the_semiconductors": 43, "structure_from_the_learned_potential": {"lattice_angstrom": [[4.014, 4.014, 0.0], [-8.028, 4.014, 0.0], [-2.075, -0.462, 39.131]], "species": ["S", "S", "S", "S", "S", "Ti", "Ti", "Ti", "Ti", "Ti", "S", "S", "S", "S", "S", "Al", "Al", "Al", "As", "As", "As", "Al", "Al", "Al", "As", "As", "As", "Al", "Al", "Al", "As", "As", "As", "Al", "Al", "Al", "As", "As", "As", "Al", "Al", "Al", "As", "As", "As", "Al", "Al", "Al", "As", "As", "As", "Al", "Al", "Al", "As", "As", "As", "Al", "Al", "Al", "S", "S", "S", "S", "S", "Ti", "Ti", "Ti", "Ti", "Ti", "S", "S", "S", "S", "S", "Ti", "Ti", "Ti", "Ti", "Ti", "S", "S", "S", "S", "S", "Ti", "Ti", "Ti", "Ti", "Ti", "S", "S", "S", "S", "S", "Ti", "Ti", "Ti", "Ti", "Ti"], "cartesian_positions_angstrom": [[-5.205, 3.177, -14.893], [-4.417, 6.373, -14.887], [-2.0, 3.974, -14.882], [0.404, 1.556, -14.842], [1.196, 4.789, -14.836], [-2.549, 5.824, -13.328], [3.065, 4.154, -13.248], [-5.678, 4.98, -13.249], [-3.393, 2.742, -13.243], [-0.191, 3.451, -13.238], [-1.542, 2.045, -11.881], [1.691, 2.809, -11.855], [-7.112, 3.653, -11.843], [-0.674, 5.346, -11.801], [-3.863, 4.56, -11.733], [-2.276, 5.939, -10.202], [1.295, 2.041, -9.643], [-1.252, 2.019, -9.578], [-5.995, 3.911, -8.629], [-2.043, 4.089, -8.551], [2.019, 4.025, -8.426], [-4.04, 3.985, -7.139], [-7.972, 3.959, -7.094], [-0.026, 4.086, -7.086], [-4.014, 5.979, -5.677], [0.006, 2.011, -5.714], [-4.018, 2.038, -5.652], [-2.007, 2.007, -4.257], [-2.007, 6.021, -4.257], [2.007, 2.007, -4.257], [-2.007, 4.014, -2.838], [-6.021, 4.014, -2.838], [2.007, 4.014, -2.838], [0.0, 0.0, -1.419], [0.0, 4.014, -1.419], [-4.014, 4.014, -1.419], [0.0, 2.007, 0.0], [-4.014, 2.007, 0.0], [-4.014, 6.021, 0.0], [-2.007, 6.021, 1.419], [2.007, 2.007, 1.419], [-2.007, 2.007, 1.419], [-6.021, 4.014, 2.838], [2.007, 4.014, 2.838], [-2.007, 4.014, 2.838], [0.0, 4.014, 4.257], [-4.014, 4.014, 4.257], [0.0, 0.0, 4.257], [-4.019, 2.001, 5.714], [-4.047, 6.024, 5.652], [0.041, 2.007, 5.677], [-2.082, 6.05, 7.086], [-1.952, 1.953, 7.092], [2.033, 2.036, 7.139], [-2.021, 4.002, 8.423], [-6.096, 4.052, 8.554], [2.105, 3.992, 8.63], [-4.024, 3.261, 9.579], [-0.043, 4.73, 9.643], [0.079, 0.276, 10.199], [1.46, 1.86, 11.74], [-3.341, 6.703, 11.803], [-1.644, 1.093, 11.847], [-0.803, 4.331, 11.855], [-4.054, 3.551, 11.882], [-1.446, 6.213, 13.241], [-4.746, 5.402, 13.247], [1.038, 3.681, 13.257], [-2.152, 2.957, 13.254], [0.196, 0.543, 13.337], [-2.785, 4.829, 14.836], [0.447, 5.62, 14.841], [-5.981, 4.008, 14.881], [-0.356, 2.412, 14.887], [2.841, 3.198, 14.894], [-4.617, 5.358, 16.423], [-1.413, 6.159, 16.401], [0.986, 3.78, 16.42], [0.19, 0.546, 16.43], [-2.235, 2.973, 16.4], [-4.078, 3.504, 17.994], [-0.872, 4.314, 17.99], [1.545, 1.909, 17.997], [-3.269, 6.716, 17.999], [-1.672, 1.111, 17.993], [-4.626, 5.364, 19.568], [-1.412, 6.166, 19.568], [0.986, 3.77, 19.564], [0.185, 0.556, 19.566], [-2.219, 2.962, 19.566], [-2.767, 4.81, 21.138], [0.445, 5.62, 21.141], [2.838, 3.213, 21.134], [-5.987, 4.009, 21.135], [-0.365, 2.413, 21.137], [-4.624, 5.369, 22.703], [-1.407, 6.162, 22.714], [0.979, 3.777, 22.733], [0.169, 0.557, 22.712], [-2.206, 2.956, 22.735]]}, "structure_relaxed_in_r2scan": {"lattice_angstrom": [[4.014, 4.014, 0.0], [-8.028, 4.014, 0.0], [-2.079, -0.467, 39.199]], "species": ["S", "S", "S", "S", "S", "Ti", "Ti", "Ti", "Ti", "Ti", "S", "S", "S", "S", "S", "Al", "Al", "Al", "As", "As", "As", "Al", "Al", "Al", "As", "As", "As", "Al", "Al", "Al", "As", "As", "As", "Al", "Al", "Al", "As", "As", "As", "Al", "Al", "Al", "As", "As", "As", "Al", "Al", "Al", "As", "As", "As", "Al", "Al", "Al", "As", "As", "As", "Al", "Al", "Al", "S", "S", "S", "S", "S", "Ti", "Ti", "Ti", "Ti", "Ti", "S", "S", "S", "S", "S", "Ti", "Ti", "Ti", "Ti", "Ti", "S", "S", "S", "S", "S", "Ti", "Ti", "Ti", "Ti", "Ti", "S", "S", "S", "S", "S", "Ti", "Ti", "Ti", "Ti", "Ti"], "cartesian_positions_angstrom": [[-5.204, 3.169, -14.882], [-4.408, 6.36, -14.881], [-2.004, 3.978, -14.878], [0.404, 1.554, -14.86], [1.196, 4.783, -14.857], [-2.561, 5.797, -13.292], [3.063, 4.165, -13.26], [-5.693, 4.982, -13.247], [-3.384, 2.722, -13.244], [-0.176, 3.454, -13.245], [-1.532, 2.045, -11.866], [1.687, 2.807, -11.83], [-7.128, 3.657, -11.806], [-0.662, 5.336, -11.76], [-3.872, 4.542, -11.703], [-2.282, 5.955, -10.206], [1.314, 2.046, -9.621], [-1.251, 2.019, -9.573], [-5.992, 3.908, -8.621], [-2.048, 4.096, -8.56], [2.022, 4.033, -8.409], [-4.033, 3.987, -7.13], [-7.969, 3.962, -7.086], [-0.033, 4.095, -7.088], [-4.014, 5.981, -5.672], [0.004, 2.018, -5.711], [-4.017, 2.039, -5.647], [-2.007, 2.007, -4.257], [-2.007, 6.021, -4.257], [2.007, 2.007, -4.257], [-2.007, 4.014, -2.838], [-6.021, 4.014, -2.838], [2.007, 4.014, -2.838], [0.0, 0.0, -1.419], [0.0, 4.014, -1.419], [-4.014, 4.014, -1.419], [0.0, 2.007, 0.0], [-4.014, 2.007, 0.0], [-4.014, 6.021, 0.0], [-2.007, 6.021, 1.419], [2.007, 2.007, 1.419], [-2.007, 2.007, 1.419], [-6.021, 4.014, 2.838], [2.007, 4.014, 2.838], [-2.007, 4.014, 2.838], [0.0, 4.014, 4.257], [-4.014, 4.014, 4.257], [0.0, 0.0, 4.257], [-4.024, 2.004, 5.709], [-4.046, 6.024, 5.644], [0.04, 2.007, 5.67], [-2.088, 6.055, 7.084], [-1.954, 1.95, 7.082], [2.034, 2.028, 7.125], [-2.025, 4.0, 8.404], [-6.103, 4.058, 8.551], [2.112, 3.986, 8.614], [-4.026, 3.26, 9.563], [-0.04, 4.71, 9.613], [0.066, 0.281, 10.194], [1.479, 1.872, 11.686], [-3.331, 6.686, 11.743], [-1.647, 1.115, 11.791], [-0.799, 4.34, 11.819], [-4.053, 3.544, 11.854], [-1.454, 6.208, 13.23], [-4.733, 5.397, 13.231], [1.043, 3.695, 13.229], [-2.16, 2.964, 13.242], [0.229, 0.555, 13.277], [-2.778, 4.831, 14.838], [0.453, 5.624, 14.842], [-5.987, 4.02, 14.861], [-0.341, 2.41, 14.864], [2.851, 3.206, 14.865], [-4.617, 5.361, 16.424], [-1.409, 6.161, 16.416], [0.988, 3.769, 16.427], [0.179, 0.545, 16.441], [-2.219, 2.965, 16.417], [-4.076, 3.508, 18.007], [-0.867, 4.314, 18.01], [1.541, 1.901, 18.011], [-3.276, 6.715, 18.01], [-1.672, 1.102, 18.013], [-4.634, 5.368, 19.587], [-1.424, 6.18, 19.584], [0.993, 3.751, 19.589], [0.194, 0.546, 19.589], [-2.22, 2.961, 19.587], [-2.768, 4.818, 21.162], [0.441, 5.618, 21.166], [2.844, 3.213, 21.166], [-5.982, 4.014, 21.164], [-0.366, 2.407, 21.166], [-4.622, 5.374, 22.737], [-1.414, 6.16, 22.751], [0.978, 3.767, 22.76], [0.173, 0.555, 22.752], [-2.218, 2.956, 22.758]]}}, {"contact_face": "(0001)", "contact_strains_percent": [0.3, -3.5], "area_angstrom2": 80.6, "formula": "Al45As40S54Ti45", "electron_barrier_eV": 0.78, "hole_barrier_eV": 1.21, "interface_energy_J_per_m2": 0.9, "rough_electron_barriers_at_the_semiconductors_upper_and_lower_faces_from_the_field_in_its_middle_eV": [1.17, 0.4], "k_mesh": [6, 2, 1], "largest_force_eV_per_angstrom": 0.041, "relaxation_settled": true, "thickest_mixed_layer_angstrom": 0.0, "contact_atoms": 99, "contact_atoms_over_3.6_angstrom_from_the_semiconductors": 75, "structure_from_the_learned_potential": {"lattice_angstrom": [[4.014, 4.014, 0.0], [-12.041, 8.028, 0.0], [3.09, -2.277, 42.504]], "species": ["S", "S", "S", "S", "S", "S", "S", "S", "S", "Ti", "Ti", "Ti", "Ti", "Ti", "Ti", "Ti", "Ti", "Ti", "S", "S", "S", "S", "S", "S", "S", "S", "S", "Al", "Al", "Al", "Al", "Al", "As", "As", "As", "As", "As", "Al", "Al", "Al", "Al", "Al", "As", "As", "As", "As", "As", "Al", "Al", "Al", "Al", "Al", "As", "As", "As", "As", "As", "Al", "Al", "Al", "Al", "Al", "As", "As", "As", "As", "As", "Al", "Al", "Al", "Al", "Al", "As", "As", "As", "As", "As", "Al", "Al", "Al", "Al", "Al", "As", "As", "As", "As", "As", "Al", "Al", "Al", "Al", "Al", "As", "As", "As", "As", "As", "Al", "Al", "Al", "Al", "Al", "As", "As", "As", "As", "As", "Al", "Al", "Al", "Al", "Al", "S", "S", "S", "S", "S", "S", "S", "S", "S", "Ti", "Ti", "Ti", "Ti", "Ti", "Ti", "Ti", "Ti", "Ti", "S", "S", "S", "S", "S", "S", "S", "S", "S", "Ti", "Ti", "Ti", "Ti", "Ti", "Ti", "Ti", "Ti", "Ti", "S", "S", "S", "S", "S", "S", "S", "S", "S", "Ti", "Ti", "Ti", "Ti", "Ti", "Ti", "Ti", "Ti", "Ti", "S", "S", "S", "S", "S", "S", "S", "S", "S", "Ti", "Ti", "Ti", "Ti", "Ti", "Ti", "Ti", "Ti", "Ti"], "cartesian_positions_angstrom": [[-4.523, 3.614, -14.914], [-9.008, 8.053, -14.89], [-8.07, 11.195, -14.891], [-1.436, 4.5, -14.889], [1.685, 5.406, -14.875], [-5.908, 8.965, -14.864], [-6.785, 5.872, -14.863], [-3.622, 6.768, -14.867], [0.821, 2.305, -14.864], [-9.328, 9.842, -13.307], [-4.92, 5.382, -13.308], [-0.503, 0.936, -13.284], [-1.755, 6.298, -13.273], [-4.135, 8.615, -13.225], [-2.778, 3.192, -13.211], [-6.299, 10.753, -13.199], [0.293, 4.158, -13.201], [-7.283, 7.689, -13.175], [2.164, 3.633, -11.874], [-2.281, 8.132, -11.842], [-5.39, 7.173, -11.816], [-10.768, 8.612, -11.79], [-3.183, 5.041, -11.738], [-0.927, 2.692, -11.742], [-7.672, 9.478, -11.486], [-8.418, 6.253, -11.455], [-0.01, 5.865, -11.434], [-9.729, 9.987, -10.151], [-6.353, 5.986, -10.082], [-1.926, 6.033, -10.044], [-2.165, 2.048, -9.919], [-6.068, 10.038, -9.855], [2.035, 3.965, -8.593], [-2.02, 8.035, -8.564], [-6.065, 7.966, -8.535], [-9.995, 8.081, -8.526], [-2.014, 4.057, -8.523], [0.025, 3.991, -7.118], [0.007, 0.034, -7.117], [-4.037, 7.996, -7.117], [-4.026, 4.036, -7.095], [-8.023, 8.026, -7.051], [0.002, 2.011, -5.685], [-8.028, 5.992, -5.693], [-8.027, 10.062, -5.694], [0.003, 6.015, -5.715], [-4.02, 6.021, -5.679], [-6.021, 10.034, -4.257], [-2.007, 6.021, -4.257], [-6.021, 6.021, -4.257], [-10.034, 10.034, -4.257], [-2.007, 2.007, -4.257], [-10.034, 8.028, -2.838], [-2.007, 8.028, -2.838], [-6.021, 8.028, -2.838], [2.007, 4.014, -2.838], [-2.007, 4.014, -2.838], [-4.014, 8.028, -1.419], [0.0, 4.014, -1.419], [-4.014, 4.014, -1.419], [-8.028, 8.028, -1.419], [4.014, 4.014, -1.419], [-8.028, 6.021, 0.0], [0.0, 6.021, 0.0], [-4.014, 6.021, 0.0], [-8.028, 10.034, 0.0], [0.0, 2.007, 0.0], [-2.007, 6.021, 1.419], [2.007, 2.007, 1.419], [-2.007, 2.007, 1.419], [-6.021, 6.021, 1.419], [-6.021, 10.034, 1.419], [-2.007, 8.028, 2.838], [2.007, 4.014, 2.838], [-2.007, 4.014, 2.838], [-6.021, 8.028, 2.838], [-10.034, 8.028, 2.838], [0.0, 4.014, 4.257], [-8.028, 8.028, 4.257], [4.014, 4.014, 4.257], [-4.014, 4.014, 4.257], [-4.014, 8.028, 4.257], [-0.001, 6.02, 5.689], [-8.035, 10.04, 5.676], [0.003, 2.004, 5.681], [-4.016, 6.023, 5.681], [-8.017, 6.015, 5.675], [-6.018, 10.037, 7.07], [-6.017, 6.001, 7.107], [2.005, 2.026, 7.108], [-1.999, 1.981, 7.105], [-2.016, 6.049, 7.107], [-2.01, 4.014, 8.479], [-6.043, 8.033, 8.489], [-10.004, 8.022, 8.495], [2.019, 4.004, 8.576], [-6.032, 4.025, 8.581], [-8.018, 8.034, 9.935], [-0.058, 4.033, 9.946], [-7.951, 11.991, 9.949], [-3.957, 4.002, 9.954], [-4.092, 8.078, 9.953], [0.011, 1.988, 11.3], [-4.01, 6.047, 11.313], [-0.006, 6.02, 11.423], [-7.954, 9.967, 11.428], [-8.083, 6.093, 11.425], [1.999, 2.696, 12.504], [-6.0, 5.342, 12.508], [2.062, 5.242, 12.517], [-2.056, 6.804, 12.565], [-6.002, 10.108, 12.961], [-7.22, 11.158, 14.726], [-5.077, 8.891, 14.753], [1.702, 2.24, 14.786], [-5.919, 5.81, 14.793], [-8.161, 8.017, 14.811], [-2.761, 6.665, 14.822], [-1.477, 1.384, 14.822], [-3.69, 3.578, 14.86], [-0.552, 4.466, 14.869], [0.375, 0.906, 16.246], [-3.244, 8.512, 16.261], [-8.537, 9.836, 16.263], [-4.13, 5.388, 16.29], [-6.376, 7.6, 16.282], [1.264, 4.022, 16.298], [-1.889, 3.163, 16.308], [-9.464, 6.702, 16.303], [-0.981, 6.269, 16.317], [-9.888, 8.518, 17.923], [3.061, 3.604, 17.924], [-0.073, 2.701, 17.93], [-4.554, 7.18, 17.928], [-5.452, 4.061, 17.935], [-7.668, 6.274, 17.936], [-6.771, 9.4, 17.938], [-2.322, 4.952, 17.954], [0.82, 5.832, 17.953], [-8.568, 9.835, 19.537], [-9.464, 6.715, 19.536], [1.254, 4.028, 19.535], [0.358, 0.913, 19.532], [-0.99, 6.274, 19.543], [-1.872, 3.145, 19.543], [-3.227, 8.496, 19.537], [-4.123, 5.383, 19.54], [-6.344, 7.603, 19.539], [-8.143, 8.031, 21.16], [-5.024, 8.924, 21.16], [1.674, 2.234, 21.161], [-7.248, 11.154, 21.16], [-0.554, 4.466, 21.156], [-1.447, 1.342, 21.158], [-2.792, 6.696, 21.16], [-3.679, 3.576, 21.156], [-5.917, 5.802, 21.162], [-8.565, 9.833, 22.778], [-9.462, 6.71, 22.779], [1.243, 4.041, 22.778], [0.353, 0.916, 22.778], [-0.985, 6.267, 22.776], [-1.879, 3.148, 22.776], [-3.221, 8.497, 22.779], [-4.109, 5.375, 22.777], [-6.343, 7.606, 22.78], [-6.766, 9.405, 24.405], [-7.661, 6.283, 24.402], [3.042, 3.604, 24.392], [-9.886, 8.509, 24.394], [0.813, 5.844, 24.403], [-0.082, 2.717, 24.396], [-5.428, 4.051, 24.391], [-2.306, 4.949, 24.398], [-4.542, 7.172, 24.394], [-8.573, 9.836, 26.026], [-9.456, 6.72, 26.033], [1.243, 4.036, 26.015], [0.359, 0.908, 26.013], [-0.994, 6.279, 26.035], [-1.878, 3.164, 26.032], [-3.208, 8.482, 26.016], [-4.11, 5.375, 26.027], [-6.333, 7.601, 26.028]]}, "structure_relaxed_in_r2scan": {"lattice_angstrom": [[4.014, 4.014, 0.0], [-12.041, 8.028, 0.0], [3.096, -2.28, 42.48]], "species": ["S", "S", "S", "S", "S", "S", "S", "S", "S", "Ti", "Ti", "Ti", "Ti", "Ti", "Ti", "Ti", "Ti", "Ti", "S", "S", "S", "S", "S", "S", "S", "S", "S", "Al", "Al", "Al", "Al", "Al", "As", "As", "As", "As", "As", "Al", "Al", "Al", "Al", "Al", "As", "As", "As", "As", "As", "Al", "Al", "Al", "Al", "Al", "As", "As", "As", "As", "As", "Al", "Al", "Al", "Al", "Al", "As", "As", "As", "As", "As", "Al", "Al", "Al", "Al", "Al", "As", "As", "As", "As", "As", "Al", "Al", "Al", "Al", "Al", "As", "As", "As", "As", "As", "Al", "Al", "Al", "Al", "Al", "As", "As", "As", "As", "As", "Al", "Al", "Al", "Al", "Al", "As", "As", "As", "As", "As", "Al", "Al", "Al", "Al", "Al", "S", "S", "S", "S", "S", "S", "S", "S", "S", "Ti", "Ti", "Ti", "Ti", "Ti", "Ti", "Ti", "Ti", "Ti", "S", "S", "S", "S", "S", "S", "S", "S", "S", "Ti", "Ti", "Ti", "Ti", "Ti", "Ti", "Ti", "Ti", "Ti", "S", "S", "S", "S", "S", "S", "S", "S", "S", "Ti", "Ti", "Ti", "Ti", "Ti", "Ti", "Ti", "Ti", "Ti", "S", "S", "S", "S", "S", "S", "S", "S", "S", "Ti", "Ti", "Ti", "Ti", "Ti", "Ti", "Ti", "Ti", "Ti"], "cartesian_positions_angstrom": [[-4.526, 3.626, -14.891], [-9.003, 8.071, -14.863], [-8.081, 11.205, -14.874], [-1.43, 4.514, -14.864], [1.69, 5.415, -14.867], [-5.896, 8.979, -14.837], [-6.78, 5.876, -14.858], [-3.627, 6.771, -14.862], [0.819, 2.308, -14.868], [-9.386, 9.862, -13.288], [-4.951, 5.398, -13.298], [-0.509, 0.959, -13.284], [-1.796, 6.321, -13.262], [-4.093, 8.6, -13.219], [-2.769, 3.181, -13.199], [-6.307, 10.777, -13.186], [0.334, 4.137, -13.207], [-7.259, 7.671, -13.169], [2.165, 3.645, -11.819], [-2.281, 8.132, -11.765], [-5.382, 7.176, -11.774], [-10.79, 8.609, -11.749], [-3.193, 5.031, -11.719], [-0.926, 2.701, -11.713], [-7.671, 9.478, -11.429], [-8.4, 6.252, -11.405], [0.012, 5.859, -11.381], [-9.744, 9.99, -10.174], [-6.342, 5.979, -10.075], [-1.942, 6.076, -10.098], [-2.151, 2.038, -9.914], [-6.063, 10.022, -9.856], [2.041, 3.96, -8.571], [-2.02, 8.03, -8.539], [-6.064, 7.962, -8.513], [-10.0, 8.073, -8.527], [-2.016, 4.074, -8.541], [0.013, 3.994, -7.122], [0.009, 0.03, -7.105], [-4.035, 7.992, -7.101], [-4.013, 4.03, -7.095], [-8.03, 8.022, -7.051], [0.001, 2.015, -5.68], [-8.03, 5.993, -5.682], [-8.027, 10.056, -5.685], [0.004, 6.013, -5.706], [-4.019, 6.014, -5.67], [-6.021, 10.034, -4.257], [-2.007, 6.021, -4.257], [-6.021, 6.021, -4.257], [-10.034, 10.034, -4.257], [-2.007, 2.007, -4.257], [-10.034, 8.028, -2.838], [-2.007, 8.028, -2.838], [-6.021, 8.028, -2.838], [2.007, 4.014, -2.838], [-2.007, 4.014, -2.838], [-4.014, 8.028, -1.419], [0.0, 4.014, -1.419], [-4.014, 4.014, -1.419], [-8.028, 8.028, -1.419], [4.014, 4.014, -1.419], [-8.028, 6.021, 0.0], [0.0, 6.021, 0.0], [-4.014, 6.021, 0.0], [-8.028, 10.034, 0.0], [0.0, 2.007, 0.0], [-2.007, 6.021, 1.419], [2.007, 2.007, 1.419], [-2.007, 2.007, 1.419], [-6.021, 6.021, 1.419], [-6.021, 10.034, 1.419], [-2.007, 8.028, 2.838], [2.007, 4.014, 2.838], [-2.007, 4.014, 2.838], [-6.021, 8.028, 2.838], [-10.034, 8.028, 2.838], [0.0, 4.014, 4.257], [-8.028, 8.028, 4.257], [4.014, 4.014, 4.257], [-4.014, 4.014, 4.257], [-4.014, 8.028, 4.257], [-0.005, 6.021, 5.686], [-8.039, 10.039, 5.67], [-0.002, 2.004, 5.673], [-4.017, 6.023, 5.673], [-8.019, 6.015, 5.67], [-6.022, 10.033, 7.075], [-6.016, 6.003, 7.111], [1.998, 2.019, 7.11], [-2.001, 1.98, 7.112], [-2.022, 6.048, 7.117], [-2.014, 4.012, 8.478], [-6.045, 8.031, 8.49], [-10.013, 8.018, 8.49], [2.008, 3.998, 8.568], [-6.038, 4.03, 8.578], [-8.026, 8.02, 9.934], [-0.063, 4.024, 9.954], [-7.963, 11.986, 9.947], [-3.966, 3.999, 9.958], [-4.097, 8.077, 9.965], [0.0, 1.975, 11.296], [-4.016, 6.044, 11.31], [-0.009, 6.016, 11.416], [-7.96, 9.962, 11.41], [-8.1, 6.09, 11.439], [1.995, 2.679, 12.481], [-6.004, 5.341, 12.502], [2.054, 5.229, 12.51], [-2.057, 6.794, 12.548], [-6.038, 10.091, 12.963], [-7.215, 11.177, 14.695], [-5.072, 8.888, 14.719], [1.705, 2.248, 14.758], [-5.916, 5.81, 14.772], [-8.135, 8.036, 14.772], [-2.759, 6.667, 14.787], [-1.475, 1.386, 14.793], [-3.683, 3.586, 14.806], [-0.541, 4.464, 14.823], [0.37, 0.92, 16.242], [-3.237, 8.502, 16.254], [-8.547, 9.845, 16.248], [-4.129, 5.374, 16.277], [-6.366, 7.588, 16.277], [1.257, 4.019, 16.288], [-1.876, 3.163, 16.288], [-9.445, 6.71, 16.266], [-0.975, 6.276, 16.278], [-9.882, 8.515, 17.909], [3.059, 3.606, 17.908], [-0.075, 2.707, 17.92], [-4.547, 7.174, 17.915], [-5.445, 4.053, 17.92], [-7.669, 6.274, 17.92], [-6.763, 9.404, 17.922], [-2.313, 4.952, 17.941], [0.821, 5.836, 17.94], [-8.556, 9.834, 19.514], [-9.46, 6.714, 19.519], [1.26, 4.036, 19.519], [0.364, 0.912, 19.51], [-0.982, 6.268, 19.528], [-1.871, 3.152, 19.528], [-3.222, 8.496, 19.515], [-4.109, 5.381, 19.52], [-6.338, 7.608, 19.518], [-8.131, 8.04, 21.152], [-5.014, 8.93, 21.152], [1.685, 2.241, 21.151], [-7.236, 11.161, 21.152], [-0.543, 4.474, 21.153], [-1.436, 1.35, 21.152], [-2.782, 6.704, 21.154], [-3.67, 3.584, 21.155], [-5.907, 5.809, 21.153], [-8.564, 9.835, 22.766], [-9.454, 6.712, 22.768], [1.25, 4.039, 22.766], [0.356, 0.919, 22.764], [-0.984, 6.272, 22.768], [-1.872, 3.149, 22.768], [-3.216, 8.498, 22.768], [-4.109, 5.379, 22.766], [-6.337, 7.604, 22.769], [-6.77, 9.399, 24.386], [-7.662, 6.275, 24.387], [3.042, 3.603, 24.375], [-9.89, 8.507, 24.38], [0.81, 5.838, 24.386], [-0.08, 2.713, 24.379], [-5.431, 4.051, 24.38], [-2.311, 4.947, 24.384], [-4.54, 7.17, 24.379], [-8.571, 9.84, 26.011], [-9.462, 6.712, 26.01], [1.248, 4.035, 26.006], [0.36, 0.915, 26.004], [-0.999, 6.278, 26.02], [-1.877, 3.155, 26.01], [-3.203, 8.484, 26.014], [-4.105, 5.385, 26.021], [-6.331, 7.596, 26.01]]}}], "notes_on_the_results": {"notes": ["the search could add or remove atoms at the chemical potentials given, as if from a reservoir, and the interface energy includes what that gained; had the two crystals been their only source, with pure elements left over, the same cells would give 2.48 J/m², or less if those elements reacted in turn"]}, "run_times": ["structure search with the learned potential PET-MAD, 3 runs (100 to 184 atoms): 513 to 941 s each on 16 vCPUs (AMD EPYC).", "r²SCAN relaxation in our DFT code, 2 runs (100 to 184 atoms): 80 to 212 s each on 16 vCPUs (AMD EPYC).", "r²SCAN single point in our DFT code (100 atoms): 416 s on 16 vCPUs (Intel Xeon).", "r²SCAN single point in our DFT code (184 atoms): 236 s on 16 vCPUs (AMD EPYC)."]}